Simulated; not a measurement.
{"formula": "CsTe2Se", "space_group": "P-1", "property": "electric field gradients and quadrupole couplings", "method": {"name": "r²SCAN+rVV10", "program": "dft", "known_error": "In our tests on 74 crystals, 83 quadrupole couplings of various elements lay typically 10% from the measured ones, and within 25% four times in five, though small ones can be far off."}, "notes": ["The gradients are for atoms at rest. Vzz is the tensor's principal value of largest size. A coupling is the size of eQVzz/h, for the isotope's tabulated quadrupole moment Q (Stone, IAEA, INDC(NDS)-0833, 2021). A site's number counts its element's sites in the structure's order.", "Spin–orbit coupling is left out, which can move the gradients at and beside Te. In our tests it moved some heavy elements' by next to nothing, and Bi's in Bi₂Se₃ by over half."], "caution": "Some of these results are doubtful; see the notes after them.", "values": {"sites": {"Cs": {"Vzz_1e21_V_per_m2": -1.71, "asymmetry": 0.85, "Vzz_axis": "towards a neighbouring Te", "isotope": "133Cs", "quadrupole_coupling_size_MHz": 0.142, "highest_NQR_line_MHz": 0.028}, "Te1": {"Vzz_1e21_V_per_m2": 62.5, "asymmetry": 0.75}, "Te2": {"Vzz_1e21_V_per_m2": -80.0, "asymmetry": 0.62}, "Se": {"Vzz_1e21_V_per_m2": 42.5, "asymmetry": 0.31}}}, "structure": {"cell": {"a": 6.746, "b": 7.52, "c": 7.833, "alpha": 84.43, "beta": 63.43, "gamma": 65.82}, "sites": [["Cs", "2i", 0.2414, 0.1909, 0.3275], ["Te", "2i", 0.08, 0.1989, 0.8986], ["Te", "2i", 0.3373, 0.6699, 0.1672], ["Se", "2i", 0.3187, 0.3923, 0.6899]], "relaxed_in": "r²SCAN+rVV10", "starting_structure": "a calculated one from the Alexandria database"}, "ground_state": {"method": "r²SCAN+rVV10", "program": "dft", "energy_above_hull_meV_per_atom": 83, "magnetic_order": "none"}, "notes_on_the_results": {"notes": ["Where the asymmetry is near 1, Vzz's sign and axis say little.", "The remaining notes are on the crystal's structure and ground state.", "The crystal's relaxation moved far from the starting structure.", "In r²SCAN+rVV10, a gap as narrow as this crystal's is often half the real one, or less."]}, "run_times": {"this_property": ["r²SCAN+rVV10 single point with electric field gradients (8 atoms, 144 k-points): 26 s on 16 vCPUs (Intel Xeon)."]}}